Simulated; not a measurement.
{"formula": "MgTe", "space_group": "P4/nmm", "property": "orbital make-up of the electronic states", "method": {"name": "r²SCAN+rVV10, with Löwdin's projections of the states", "program": "our DFT code", "known_error": "In our tests on 61 crystals, our DFT code and VASP agreed within 0.05 eV on a centre and 1 point on a share nine times in ten, but another choice of orbitals often changes a share by 10 to 60% of itself, and typically moves a centre by 0.1 eV, or by 0.3 for an early metal's d and 0.7 for a metal's p."}, "notes": ["Our DFT code projects the states on free atoms' orbitals, made orthogonal by Löwdin's method, and our own script averages over energy, so counts and shares are approximate.", "A shell's centre is the mean energy of the middle 80% of its filled states, over all its element's atoms, and its marks are the means around their 10% and 90% points. Its count includes its share of the bonds, so a formally empty shell has one too.", "Energies are from the valence-band top, and states are counted down to −17 eV. A shell may have gaps between its marks, so its centre is a mean and needn't be a level. Weight in a distant band can pull a mark far out, and the centre too.", "The shares of the highest filled and the lowest empty state are means over any states that are degenerate with them. Those within 0.3 eV can differ, since a flatter band nearby can outweigh that state.", "These states are calculated without spin–orbit coupling, which would split Te 5p.", "The remaining notes are on the crystal's structure and ground state.", "The gap in r²SCAN+rVV10 is typically 20 to 30% too narrow, by our tests.", "With spin–orbit coupling a gap in r²SCAN+rVV10 is usually too narrow, so it needn't be nearer the real one than the gap without."], "caution": "Some of these results are doubtful; see the notes after them.", "structure": {"origin_choice": 2, "cell": {"a": 4.774, "c": 5.514}, "sites": [["Mg", "2a", 0.75, 0.25, 0], ["Te", "2c", 0.25, 0.25, 0.2755]], "relaxed_in": "r²SCAN+rVV10", "starting_structure": "a calculated one from the Alexandria database"}, "values": {"filled_shells": {"Te 5s": {"electrons_per_atom": 1.9, "centre_eV": -10.32, "lower_mark_eV": -10.7, "upper_mark_eV": -8.4}, "Te 5p": {"electrons_per_atom": 5.2, "centre_eV": -1.81, "lower_mark_eV": -3.4, "upper_mark_eV": -0.6}}, "shares_within_0.3_eV_of_the_valence_band_top_percent": {"Te 5p": 96, "Te 5s": 1, "the rest": 3}, "shares_within_0.3_eV_of_the_conduction_band_bottom_percent": {"Te 5p": 1, "the rest": 99}, "shares_of_the_highest_filled_state_percent": {"Te 5p": 97, "Te 5s": 1, "the rest": 2}, "shares_of_the_lowest_empty_state_percent": {"the rest": 99}}, "ground_state": {"method": "r²SCAN+rVV10", "program": "our DFT code", "energy_above_hull_meV_per_atom": 96, "magnetic_order": "none"}, "repeats": [{"of": "the analysis of the shells", "report": ["Our own script projected VASP's r²SCAN+rVV10 states of our DFT code's structure on free atoms' orbitals, made orthogonal by Löwdin's method, so counts and shares are approximate.", "Filled states per atom, of the shells that this analysis covers, with their centre, and in brackets their mean energies around the 10% and the 90% mark: Te 5s, 1.9 electrons at −10.33 eV (−10.72 to −8.42); Te 5p, 5.2 electrons at −1.83 eV (−3.46 to −0.62).", "Energies are from the valence-band top, and states are counted down to −17 eV. A shell may have gaps between its marks, and a little weight in a distant band can pull either one far out."]}, {"of": "the analysis of the band edges", "report": ["Our own script projected VASP's r²SCAN+rVV10 states of our DFT code's structure on free atoms' orbitals, made orthogonal by Löwdin's method, so counts and shares are approximate.", "States within 0.3 eV of the valence-band top: 96% Te 5p, 1% Te 5s and 3% in other orbitals. The highest filled state itself is 97% Te 5p and 1% Te 5s.", "States within 0.3 eV of the conduction-band bottom: 1% Te 5p and 98% in other orbitals. The lowest empty state itself is 100% in other orbitals.", "The analysis covers only Te 5s and Te 5p, so any other shell, such as the s of Mg, counts among the other orbitals, however large its part."]}], "notes_on_the_results": {"notes": ["The rest of the states lies in shells that aren't named, such as most elements' outer s, or in no orbital, as between the atoms. At the conduction-band bottom it is so large that the named shells are a poor description. Most metals' empty p shells aren't projected on, so their neighbours' counts and shares take in part of that weight.", "The remaining notes are on the crystal's structure and ground state.", "The crystal lies 96 meV per atom above another structure of this formula, a measured one (COD 1538744) in space group P6_3mc."]}, "run_times": {"this_property": ["Our DFT code, r²SCAN+rVV10 single point with density of states (4 atoms, 180 k-points, 1,440-point k-mesh for the density of states): 26 s on 4 vCPUs (Intel Xeon)."]}}